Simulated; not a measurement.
{"formula": "CoPdZn2", "space_group": "P4/mmm", "property": "relaxed structure and formation energy", "method": {"name": "r²SCAN", "program": "dft", "known_error": "On magnetic metals in our tests, it missed measured formation enthalpies by 0.08 eV per atom and volumes by 2% on average. Its competing phases and elements may have used any of our builds. Put on one zero, their energies agreed within 0.13 meV per atom in nine of ten, but about one magnetic run in fifty ended in another state."}, "notes": ["A learned potential took the relaxation's first steps, and DFT finished it. No distortion of lower symmetry was looked for, except any that an order of spins or orbitals brings, so the crystal may be unstable against one.", "The hull is built from a list of measured and predicted phases of these elements, in the same method. Most of those were relaxed by a learned potential and then loosely by DFT, which in a few left the potential's cell as it was.", "In our tests the cohesive energies of 22 transition metals missed by 0.4 eV per atom on average, and a compound carries its elements' errors in proportion.", "The states at the Fermi level are averaged over about 0.1 eV.", "r²SCAN puts the magnetic metals Cr, Fe and Co too low in energy beside many of their compounds, so one that has been made can seem unstable, most of all where that element is among its competing phases. In our tests, the formation energies of CoSb, Co₂P, Zr₂Co, HfCo₂, FeGe, FeSi and Cr₃Si lay about 0.1 to 0.2 eV per atom above measured ones, but those of Pt's alloys with Cr or Fe (CrPt₃, FePt, FePt₃ and Fe₃Pt) lay about as far below.", "r²SCAN can give a metal moments that are too large, or that the real one lacks, and can choose the wrong order."], "caution": "Some of these results are doubtful; see the notes after them.", "structure": {"cell": {"a": 3.878, "c": 3.514}, "sites": [["Co", "1a", 0, 0, 0], ["Pd", "1c", 0.5, 0.5, 0], ["Zn", "2e", 0, 0.5, 0.5]], "relaxed_in": "r²SCAN", "before_relaxation": {"source": "a calculated one from the Alexandria database", "space_group": "P4/mmm", "cell": {"a": 4.175, "c": 3.031}, "sites": [["Co", "1a", 0, 0, 0], ["Pd", "1c", 0.5, 0.5, 0], ["Zn", "2e", 0, 0.5, 0.5]]}}, "values": {"formation_energy_eV_per_atom": -0.249, "energy_above_hull_meV_per_atom": 88, "cohesive_energy_eV_per_atom": 3.19, "band_gap_eV": 0.0, "states_at_fermi_level_per_eV_per_atom": 0.24, "unenhanced_sommerfeld_coefficient_mJ_per_K2_per_mol_of_atoms": 0.57, "density_g_per_cm3": 9.3, "volume_Å3_per_atom": 13.21, "magnetic_order": "antiferromagnetic", "kind_of_order_is_decided_in_this_method": true, "net_moment_μB_per_formula_unit": 0.0, "dimensions_of_bonding": 3, "is_polar": false, "nearest_neighbours_Å": {"Co–Zn": 2.62, "Pd–Zn": 2.62}, "neighbours": {"Co": "8 Zn at 2.62 Å and 4 Pd at 2.74 Å [cuboctahedron]", "Pd": "8 Zn at 2.62 Å and 4 Co at 2.74 Å [cuboctahedron]", "Zn": "4 Co at 2.62 Å, 4 Pd at 2.62 Å and 4 Zn at 2.74 Å [cuboctahedron]"}, "shortest_distances_of_other_pairs_Å": {"Co–Co": 3.51, "Pd–Pd": 3.51}, "lowest_mixture_of_other_formulas": [{"formula": "PdZn3", "space_group": "I4/mmm", "share_of_atoms": 0.5, "formation_energy_eV_per_atom": -0.376, "structure_is_from": "the Materials Project"}, {"formula": "PdZn", "space_group": "P4/mmm", "share_of_atoms": 0.25, "formation_energy_eV_per_atom": -0.596, "structure_is_from": "the Materials Project"}, {"formula": "Co", "share_of_atoms": 0.25}], "energy_above_that_mixture_meV_per_atom": 88}, "notes_on_the_results": {"notes": ["The crystal's relaxation moved far from the starting structure.", "The formation energy is relative to ferromagnetic fcc Co (lower in r²SCAN than its usual form), fcc Pd (ferromagnetic in r²SCAN, unlike the real metal; the moments lower that metal by about 10 meV per Pd atom) and hcp Zn.", "Another structure of this formula, one built by analogy with a form of RhPdZn₂, in space group Fm-3m, lies 2 meV per atom above the crystal, which counts as a tie, and has nearly the same volume.", "Its electrons could fill whole bands, but these overlap the next by at least 1.40 eV."]}, "run_times": {"relaxation_and_ground_state": ["The learned potential PET-OMat, first guess at the structure, which DFT may not use (4 atoms): 13 s on 4 vCPUs (AMD EPYC).", "r²SCAN single point, 14 runs: from 5 s (4 atoms, 784 k-points, light settings) to 32 s (16 atoms, 196 k-points, spin-polarised, light settings) on 4 vCPUs (Intel Xeon), summing to 3.5 min.", "r²SCAN single point, 4 runs (spin-polarised): from 14 s (16 atoms, 256 k-points, light settings) to 28 s (8 atoms, 864 k-points) on 16 vCPUs (Intel Xeon), summing to 83 s.", "r²SCAN relaxation (4 atoms, 700 k-points, spin-polarised, 10 steps): 25 s on 4 vCPUs (Intel Xeon).", "r²SCAN relaxation, 10 runs (spin-polarised): from 13 s (8 atoms, 7×7×7 k-mesh, 7 steps) to 30 s (8 atoms, 784 k-points, 4 steps) on 16 vCPUs (Intel Xeon), summing to 3.2 min.", "r²SCAN single point with band energies (8 atoms, 784 k-points, bands at 342 k-points, spin-polarised): 36 s on 16 vCPUs (Intel Xeon).", "Together these used 99 vCPU-minutes."]}}